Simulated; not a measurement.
{"formula": "CaAlTaO5", "space_group": "C2/c", "property": "point defect", "of": {"defect": "La on Ca's site"}, "method": {"name": "r²SCAN supercell at one k-point, searched from several starting structures in PBEsol, relaxed in VASP, given its energies by single points in our DFT code, corrected for its size, and set against HSE06's band edges", "program": "VASP 6.6.1 for the supercells' structures, with our DFT code for their energies, our DFT code for the band edges and the permittivity, and pydefect 0.10.1 for the correction", "known_error": "Twenty donors' levels were 0.15 eV from measured ones on average, but the seven deeper than 0.1 eV were 0.4 off and the worst 1.4; formation energies were 0.5 eV off for Schottky and Frenkel pairs, nearly all in halides, and a like calculation of neutral oxygen vacancies was 0.8 eV off. All those tests but the oxygen vacancies' had VASP's energies for the supercells, and not our DFT code's. The cells weren't relaxed again in our DFT code, which would usually change the energies only slightly. A capture's relaxation and emission peak are more sensitive to that."}, "notes": ["Charges from +1 to −1 were calculated, in a supercell of 80 atoms whose images lie 10.3 Å apart. There, at one mean-value k-point, away from Γ, VASP relaxed ten defect structures with PBEsol, and then, with r²SCAN, the best at each charge that the defect held. A relaxation stops, often at its first step in the second functional, once it is predicted to gain under 4 meV more in the first or 8 meV in the second, and that gain is counted. One that runs out of steps may have up to 50 meV left. The size correction (after Kumagai and Oba) uses a static permittivity of 12 to 55 by axis.", "Only the nearest neighbours are listed, so longer bonds may be left out. In such a compound of Ta, HSE06's gap may be too wide as well as too narrow, and the levels' depths err with it. The edges' error also passes into the formation energies of charged states, and of those with a shallow or localised carrier.", "The remaining notes are on the crystal's structure and ground state.", "In a wide-gap oxide of Ti, V, Nb, Ta, Mo or W, the gap in r²SCAN is typically 0 to 15% below the measured edge of absorption, by our tests."], "caution": "Some of these results are doubtful; see the notes after them.", "values": {"host_band_gap_eV": 5.54, "stable_charges": [1, 0], "further_charges_may_be_stable": true, "transition_levels": [{"charges": "+1/0", "above_valence_band_eV": 4.79, "below_conduction_band_eV": 0.75, "kind": "electron localised at the defect"}], "formation_energy_with_fermi_level_at_valence_band_top_eV": {"+1": -4.14, "0": 0.66}, "formation_energy_with_fermi_level_in_mid_gap_eV": -1.36, "growth_for_these_energies": {"favours_the_defect": "most", "chemical_potentials_from_elements_at_0_K_eV": {"La": -3.07, "Ca": -2.53}, "in_equilibrium_with": ["the phases into which the crystal would decompose, in its place", "elemental Ta", "solid Al₂O₃ from the Materials Project", "solid CaTa₂O₆ from the Materials Project", "solid Ca₂AlTaO₆ from OQMD", "solid LaTaO₄ from the Materials Project"]}, "unpaired_electrons": {"+1": 0, "0": 1}, "capture_of_a_carrier": {"charge_before": 0, "captures": "hole", "zero_phonon_line_eV": 4.79, "relaxation_energy_eV": 0.99, "mean_phonon_energy_meV": 83, "huang_rhys_factor": null, "classical_barrier_to_nonradiative_capture_eV": 3.67, "emission_peak_if_radiative_eV": 3.81, "emission_width_at_300_K_eV": 0.7}}, "structure": {"cell": {"a": 6.719, "b": 8.939, "c": 7.368, "beta": 114.4}, "sites": [["Ca", "4e", 0, 0.3325, 0.25], ["Al", "4e", 0, 0.6835, 0.25], ["Ta", "4a", 0, 0, 0], ["O", "4e", 0, 0.0744, 0.25], ["O", "8f", 0.1037, 0.2038, 0.6128], ["O", "8f", 0.1913, 0.4419, 0.9127]], "relaxed_in": "r²SCAN", "starting_structure": "a calculated one from the Materials Project"}, "ground_state": {"method": "r²SCAN", "program": "our DFT code", "energy_above_hull_meV_per_atom": 7, "magnetic_order": "none"}, "notes_on_the_results": {"notes": ["Aligned by the mean electrostatic potential, HSE06's valence-band top lies 0.76 eV below r²SCAN's, and its conduction-band bottom 0.31 eV above r²SCAN's, whose gap is 4.47 eV with the supercell's settings. These values leave out spin–orbit coupling, which narrows the ground state's gap by 0.05 eV. Unless it is said below, a deep level stays put while those edges move, so its depth changes by that edge's shift.", "The formation energies and levels are from single points in our DFT code with r²SCAN, at the same k-point, on the structures that VASP relaxed: the perfect cell's and the defect's at charges of +1, 0 and −1, and also as the trapped electron distorts it. The elements' energies are our DFT code's too, as the chemical potentials are. The structures, the spins, the orbitals that decide which states count and the relaxation that follows a capture are VASP's. So are r²SCAN's own gap and band edges above, and the energy by which the perfect crystal traps a carrier, which therefore compares only roughly with the energies here.", "At the level (+1/0) the electron is localised on a single Ta (one with 6 O neighbours). Its energy is taken from the orbital that it fills, in the distorted cell with that orbital empty, since r²SCAN would spread it out, and moves with the conduction-band bottom from r²SCAN to HSE06. It isn't known whether the defect can turn negative, since no starting structure put a second electron into the first one's distortion.", "At a charge of +1, it has 7 O at 2.37 to 2.66 Å, where Ca had 7 O at 2.31 to 2.72 Å. At a charge of 0 the defect has the localised electron. 64% of its orbital is on one Ta, with 9% on another Ta nearby. The first Ta's 6 bonds to O, of 1.94 to 2.04 Å, lengthen by between 0.01 and 0.08 Å. Farther out, two Ca at 3.45 to 6.25 Å move most, by 0.19 to 0.25 Å.", "These energies put the crystal 7 meV per atom above its competing phases of other formulas, which is within the functional's error, so it is taken as level with them, which narrows the chemical potentials' range or fixes them.", "At a charge of 0 the defect can capture a hole from the valence-band top, which frees 4.79 eV. The atoms then move, by 3.3 amu^½ Å in mass-weighted distance, and give 0.99 eV to phonons, so the emission peaks at 3.81 eV. Of that relaxation, 0.42 eV is the correction for the cell's size, mostly for the ions' polarisation beyond it. The motion and its forces are only those within the cell. By the forces that set off that motion, the phonons' mean energy is 83 meV, and so the Huang–Rhys factor is 12. That makes the band 0.68 eV wide at half its height in the cold, and 0.70 eV at 300 K. The two states' parabolas cross 3.7 eV up, which is the classical barrier to capture without light. Any error in HSE06's gap passes into these energies. Stiff modes rule the phonons' mean energy, and far softer ones the atoms' motion, so that Huang–Rhys factor can't be trusted. The hole is taken from its band's edge, though by this method it first traps itself in this crystal, by 1.01 eV, which would lower the zero-phonon line by as much. In our tests in GaN, this method's emission peaks were 0.15 to 0.9 eV too low.", "Where La has a partly filled d or f shell, its levels are less sure, since r²SCAN misplaces such a shell. At a charge of −1 the extra electrons spread widely from each of the search's usual starting structures that settled in PBEsol, whose conduction band lies too low. A DX centre isn't ruled out.", "By this method an electron also traps itself in the perfect crystal, by 0.36 eV, so no more than the rest of its depth binds it to the defect.", "O₂ is taken as no richer than at 1000 K and 1 bar, and all else is at 0 K. With the Fermi level less than 4.14 eV above the valence-band top its energy is below zero, so it would form until it had pushed the Fermi level back."]}, "run_times": {"this_property": ["Our DFT code, r²SCAN single point (16 atoms, 48 k-points): 11 s on 4 vCPUs (Intel Xeon Platinum 8488C).", "Our DFT code, HSE06 single point with band energies (16 atoms, 30 k-points, bands at 2 k-points): 37 s on 16 vCPUs (AMD EPYC).", "Our DFT code, r²SCAN single point with band energies (16 atoms, 96 k-points, bands at 4 k-points): 16 s on 4 vCPUs (AMD EPYC).", "Our DFT code, r²SCAN DFPT Γ-point phonons, permittivity and Born charges with their ground state (16 atoms, 48 k-points, further k-points of its own for the field's response): 32 s on 16 vCPUs (AMD EPYC).", "pydefect, finite-size charge corrections, 18 runs: 2 to 5 s each on 4 vCPUs (AMD EPYC), summing to 59 s.", "Our DFT code, r²SCAN single point, 5 runs (80 atoms, 1 k-point): from 36 s (charged cell) to 53 s (spin-polarised) on 4 vCPUs (Intel Xeon), summing to 3.7 min.", "Our DFT code, r²SCAN single point with band energies (16 atoms, 96 k-points, bands at 15 k-points): 23 s on 4 vCPUs (Intel Xeon).", "Its runs, timed or not, include those on the perfect crystal, and any on an element, but not those behind its hull of competing phases."]}}